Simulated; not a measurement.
{"formula": "C8H13CdCl2N5O4", "space_group": "P-1", "property": "point defect", "of": {"defect": "O vacancy", "site": ["O", "2i", 0.4489, 0.95, 0.7072]}, "method": {"name": "HSE06 supercell at one k-point, with the atoms held where r²SCAN+rVV10 left them after a search in PBEsol, and corrected for its size", "program": "VASP 6.6.1, with our DFT code for the band gap and the permittivities, and pydefect 0.10.1 for the correction", "known_error": "Seven anion vacancies' levels were 0.5 eV from measured ones on average."}, "notes": ["Charges from +2 to −2 were calculated, in a supercell of 132 atoms whose images lie 9.6 Å apart. There, at one mean-value k-point, away from Γ, VASP relaxed 15 defect structures with PBEsol, and then, with r²SCAN+rVV10, the best at each charge that the defect held. A relaxation stops, often at its first step in the second functional, once it is predicted to gain under 4 meV more in the first or 8 meV in the second, and that gain is counted. One that runs out of steps may have up to 50 meV left. The size correction (after Kumagai and Oba) uses a static permittivity of 3.9 to 5.0 by axis. Of three sites it is on the one that is lowest at a charge of 0, by 1.72 and 2.24 eV in PBEsol. Its other charges were started only there, and on another site its levels may differ. Of the four sites that O has, only three were calculated.", "VASP then ran HSE06 on one of the defect's structures and on the perfect cell, with the atoms held. Those are the states that were stable in r²SCAN or might become so, and the hybrid hasn't tested any other charge. The valence-band top is the perfect cell's highest level, moved by r²SCAN's step from its k-point to the true top, and the gap of 4.5 eV is HSE06's by our DFT code.", "Only the nearest neighbours are listed, so longer bonds may be left out.", "The remaining notes are on the crystal's structure and ground state.", "The gap in r²SCAN+rVV10 is typically 20 to 30% too narrow, by our tests."], "caution": "Some of these results are doubtful; see the notes after them.", "values": {"host_band_gap_eV": 4.45, "stable_charges": [0], "transition_levels": []}, "structure": {"cell": {"a": 7.259, "b": 7.752, "c": 12.328, "alpha": 85.18, "beta": 75.62, "gamma": 79.28}, "sites": [["Cd", "2i", 0.2238, 0.4909, 0.0576], ["C", "2i", 0.0335, 0.2093, 0.7803], ["C", "2i", 0.0781, 0.6003, 0.6139], ["C", "2i", 0.0795, 0.4342, 0.6707], ["C", "2i", 0.2013, 0.2907, 0.6156], ["C", "2i", 0.2748, 0.9697, 0.6735], ["C", "2i", 0.3164, 0.4438, 0.4617], ["C", "2i", 0.3818, 0.0933, 0.1494], ["C", "2i", 0.4223, 0.9597, 0.8266], ["O", "2i", 0.0215, 0.2554, 0.3536], ["O", "2i", 0.2163, 0.9242, 0.4087], ["O", "2i", 0.3087, 0.2703, 0.1816], ["O", "2i", 0.4489, 0.95, 0.7072], ["N", "2i", 0.024, 0.6204, 0.226], ["N", "2i", 0.1689, 0.1478, 0.687], ["N", "2i", 0.2031, 0.5934, 0.5087], ["N", "2i", 0.3218, 0.2873, 0.5143], ["N", "2i", 0.4287, 0.4596, 0.3578], ["H", "2i", 0.0154, 0.877, 0.1491], ["H", "2i", 0.1214, 0.0306, 0.4074], ["H", "2i", 0.1812, 0.8823, 0.7234], ["H", "2i", 0.2077, 0.7138, 0.4654], ["H", "2i", 0.1946, 0.2693, 0.2458], ["H", "2i", 0.2836, 0.0068, 0.1957], ["H", "2i", 0.3109, 0.9409, 0.585], ["H", "2i", 0.3397, 0.9633, 0.3774], ["H", "2i", 0.3271, 0.8681, 0.8693], ["H", "2i", 0.3589, 0.0932, 0.8532], ["H", "2i", 0.3927, 0.0845, 0.0601], ["H", "2i", 0.4029, 0.5684, 0.3087], ["H", "2i", 0.4716, 0.3467, 0.3156], ["Cl", "2i", 0.0318, 0.7177, 0.9451], ["Cl", "2i", 0.4901, 0.6517, 0.0994]], "relaxed_in": "r²SCAN+rVV10", "starting_structure": "a measured one from the Crystallography Open Database"}, "ground_state": {"method": "r²SCAN+rVV10", "program": "our DFT code", "energy_above_hull_meV_per_atom": 163, "magnetic_order": "none"}, "notes_on_the_results": {"notes": ["The defect is neutral at every Fermi level, with no level found in the gap. No positive state was found to be stable in the gap. No negative state was found to be stable in the gap.", "Counting from the valence-band top, the study from r²SCAN+rVV10's energies, in the same gap, has no level in the gap.", "At a charge of 0, one H atom nearby moves 1.4 Å towards the site, and then has 1 C at 1.09 Å, and two C have formed a bond of 1.55 Å.", "HSE06 often makes so wide a gap too narrow, by a few tenths of an eV or, in the widest, by over 2 eV, so levels may lie further from one edge or both than is given, and one just inside the true gap may be missed."]}, "run_times": {"this_property": ["Our DFT code, r²SCAN single point, 2 runs (66 atoms): 11 s (18 k-points) and 28 s (75 k-points) on 16 vCPUs (AMD EPYC).", "Our DFT code, r²SCAN single point with band energies, 3 runs (66 atoms): from 13 s (18 k-points, bands at 15 k-points) to 38 s (18 k-points, bands at 94 k-points) on 16 vCPUs, summing to 84 s.", "Our DFT code, HSE06 single point (66 atoms, 12 k-points): 2.3 min on 32 vCPUs (Intel Xeon).", "Our DFT code, r²SCAN DFPT Γ-point phonons, permittivity and Born charges with their ground state (66 atoms, 18 k-points, further k-points of its own for the field's response): 6.0 min on 16 vCPUs (Intel Xeon).", "pydefect, finite-size charge corrections, 12 runs: 2 to 4 s each on 4 vCPUs, summing to 28 s.", "Its runs, timed or not, include those on the perfect crystal, and the semilocal search for the defect's structures."]}}